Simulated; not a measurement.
{"formula": "TmRe2", "space_group": "P6_3/mmc", "property": "electric field gradients and quadrupole couplings", "method": {"name": "r²SCAN", "program": "our DFT code", "known_error": "In our tests on 74 crystals, 83 quadrupole couplings of various elements lay typically 10% from the measured ones, and within 25% four times in five, though small ones can be far off."}, "notes": ["The gradients are for atoms at rest. Vzz is the tensor's principal value of largest size. A coupling is the size of eQVzz/h, for the isotope's tabulated quadrupole moment Q (Stone, IAEA, INDC(NDS)-0833, 2021). A site's number counts its element's sites in the structure's order. The gradients are calculated with harder PAW data than usual, which can change the gradients at elements other than Re by about a tenth.", "Spin–orbit coupling is left out, which can move the gradients at and beside Re. In our tests it moved some heavy elements' by next to nothing, and Bi's in Bi₂Se₃ by over half.", "In our tests on five metals of lanthanides with 4f in the core, each relaxed in both codes, our DFT code's and VASP's gradients at atoms other than the lanthanide and Pt differed by up to a quarter, and small ones and their asymmetries by more.", "Any hyperfine field from the 4f moments of Tm is left out.", "The remaining notes are on the crystal's structure and ground state.", "Tm is calculated as trivalent, with its 4f electrons held in the core, so their moment and levels are left out. Its PAW file is pslibrary's, regenerated with an added f projector that was set by agreement with VASP.", "The ground state's values with spin–orbit coupling are our DFT code's without it, plus the changes that VASP finds in r²SCAN, since our DFT code can't add it with our PAW files that hold 4f electrons in the core."], "structure": {"cell": {"a": 5.36, "c": 8.731}, "sites": [["Tm", "4f", "1/3", "2/3", 0.0618], ["Re", "2a", 0, 0, 0], ["Re", "6h", 0.8289, 0.6578, 0.25]], "relaxed_in": "r²SCAN", "starting_structure": "a calculated one from the Materials Project"}, "values": {"sites": {"Tm": {"Vzz_1e21_V_per_m2": null}, "Re1": {"Vzz_1e21_V_per_m2": -31.0, "asymmetry": 0.0, "Vzz_axis": "along c", "isotope": "187Re", "quadrupole_coupling_size_MHz": 1454, "highest_NQR_line_MHz": 436}, "Re2": {"Vzz_1e21_V_per_m2": -18.5, "asymmetry": 0.53, "Vzz_axis": "at right angles to c", "isotope": "187Re", "quadrupole_coupling_size_MHz": 868, "highest_NQR_line_MHz": 248}}}, "ground_state": {"method": "r²SCAN", "program": "our DFT code", "energy_above_hull_meV_per_atom": 0, "magnetic_order_without_4f_moments": "none"}, "notes_on_the_results": {"notes": ["In 10²¹ V/m², Vzz comes out as +0.89 (asymmetry 0.00) at Tm. That isn't given as a value, since the 4f electrons are frozen as a round shell, which leaves out their own gradient.", "By Löwdin's projections, Re1's d orbitals hold 5.96 electrons, and dxy + dx²−y² − (dxz + dyz)/2 − dz² is +0.09, with z along the axis of Vzz; Re2's d orbitals hold 5.95 electrons, and dxy + dx²−y² − (dxz + dyz)/2 − dz² is +0.15, with z along the axis of Vzz. These counts move charge from anions to cations, so they compare only between sites with like neighbours, and to about 0.03 electron. A positive imbalance makes Vzz more positive, but uneven p orbitals, which aren't counted, often outweigh it."]}, "run_times": {"this_property": ["Our DFT code, r²SCAN single point with electric field gradients (12 atoms, 1,152 k-points, 800 eV cutoff): 33 s on 16 vCPUs (AMD EPYC).", "Our DFT code, r²SCAN single point with electric field gradients (12 atoms, 486 k-points, 800 eV cutoff): 62 s on 4 vCPUs (AMD EPYC).", "Our DFT code, r²SCAN single point (12 atoms, 486 k-points): 23 s on 4 vCPUs (AMD EPYC).", "Together these used 14 vCPU-minutes."]}}